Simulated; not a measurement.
{"material": "amorphous Ge₁₉Te₆₉Se₁₂", "family": "selector and phase-change alloys", "design": {"base": "Te", "second": "Se", "second_percent": 12, "third": "Ge", "third_percent": 19, "fourth": null, "fourth_percent": 0}, "nominal_atomic_percent": {"Ge": 19.0, "Se": 12.0, "Te": 69.0}, "method": "One cell of this glass, which learned potentials quenched from the melt and DFT then relaxed. One cell's values scatter about the glass's. The melts were cooled under a load, which was chosen to bring six trial glasses near their measured densities. So fast a quench leaves more disorder than a real glass has, and the composition may really crystallise or unmix. VASP then calculated the cells in r²SCAN+rVV10 at one k-point, without spin. A cell counts as relaxed if no force is over 0.15 eV/Å. A learned potential proposes how the ions follow a strain or a field, and directions in which it slides are pinned. That can leave one cell's modulus a fifth too high. The moduli are Voigt's averages, an upper bound. Neighbours are counted within 0.4 Å of the sum of their covalent radii but not across four-membered rings, and their means are over the atoms. The mean bond length averages each kind of bond's median. The formation energy is from the elements' crystals and molecules, whose runs had their own cutoff and k-meshes, with no correction. The electrons' responses are plain r²SCAN's. The spectrum is of independent electrons on a finer mesh, with the empty bands raised by HSE06's shift. Tauc's line is fitted where α is 100,000 to 400,000 per cm. The index is at 1550 nm, from that spectrum alone. The index leaves out the defects' absorption, below the Tauc gap or under 0.25 eV in r²SCAN. A nearly gapless cell's index can be a fifth from the others'.", "check_against_measurements": {"summary": "Against measurements on chalcogenide films and glasses, this method's mean error, and its root-mean-square error in a change, were: density 3% low and 4% (32 cases, and 1 with no value); Young's modulus 14% low and 20% (32 cases); index 7% high and 11% (18 cases); dielectric constant κ 4% high and 24% (8 cases, and 2 with no value); Tauc gap 22% low and 29% (27 cases). Over amorphous materials of all sorts, they were 1% high and 2% for 50 bond lengths, and 1% high and 13% for 53 coordination numbers. Between like materials the Tauc gap did no better than predicting no change. There were too few cases to judge dielectric constant κ. No formation energy or thermal conductivity was compared.", "properties": {"density": {"bar": "met", "least_change_taken_as_resolved": "10%"}, "Young's modulus": {"bar": "missed, with an error in a change of 20%, against a bar of 13% and 44% for predicting no change", "least_change_taken_as_resolved": "22%"}, "refractive index": {"bar": "missed, with an error in a change of 11%, against a bar of 3.5% and 22% for predicting no change", "least_change_taken_as_resolved": "13%"}, "mean bond length": {"bar": "missed, with an error in a change of 2.7% among films, against a bar of 2% and 22% for predicting no change", "least_change_taken_as_resolved": "4%"}, "mean coordination number": {"bar": "missed, with an error in a change of 13% (15% among films), against a bar of 10% and 69% for predicting no change", "least_change_taken_as_resolved": "17%"}}, "failed": {"Tauc gap, between like materials": "an error in a change of 29%, against a bar of 9% and 24% for predicting no change"}}, "atoms_in_the_cell": {"Ge": 19, "Se": 12, "Te": 69}, "density_g_per_cm3": 5.361, "youngs_modulus_gpa": 21.133, "mean_coordination": 2.42, "mean_bond_length_angstrom": 2.659, "formation_energy_ev_per_atom": 0.034, "bulk_modulus_gpa": 16.403, "shear_modulus_gpa": 8.221, "failures": [], "structure_from_the_learned_potential": {"cubic_cell_side_angstrom": 15.043, "positions_angstrom": {"Ge": [[9.934, 5.198, 7.277], [12.561, 8.168, 7.085], [8.349, 11.815, 5.805], [15.029, 15.039, 6.055], [0.238, 7.167, 5.502], [7.027, 1.379, 13.631], [12.038, 8.141, 10.247], [8.678, 4.724, 4.571], [2.294, 11.293, 8.465], [10.542, 7.668, 4.036], [8.14, 1.032, 4.12], [5.444, 10.08, 13.021], [7.813, 4.361, 13.451], [10.27, 6.687, 0.285], [3.488, 9.883, 1.321], [1.6, 6.778, 1.832], [6.427, 7.075, 11.588], [8.242, 0.708, 7.846], [11.703, 8.756, 13.492]], "Se": [[9.952, 9.065, 0.031], [9.192, 2.406, 13.595], [8.033, 3.104, 2.953], [8.118, 5.429, 11.358], [9.629, 1.096, 5.977], [6.852, 8.278, 13.585], [11.008, 9.926, 11.607], [5.644, 3.328, 13.459], [10.989, 4.67, 5.198], [13.002, 9.898, 8.677], [8.184, 6.807, 3.626], [7.697, 4.584, 6.746]], "Te": [[4.132, 6.133, 1.398], [13.457, 11.175, 1.202], [7.021, 9.638, 6.205], [3.057, 9.254, 13.859], [3.499, 0.874, 0.88], [0.475, 6.174, 14.612], [11.955, 6.349, 2.138], [10.057, 10.141, 2.964], [0.45, 5.302, 3.688], [13.684, 13.291, 7.44], [1.928, 3.837, 14.789], [11.489, 6.177, 13.055], [7.06, 8.554, 9.602], [4.186, 6.292, 5.534], [3.96, 6.179, 11.62], [14.177, 9.447, 14.127], [3.74, 12.456, 1.488], [2.512, 8.433, 6.081], [3.227, 7.292, 9.155], [5.3, 8.428, 2.447], [1.338, 9.245, 10.362], [7.095, 12.652, 3.635], [0.043, 2.598, 1.538], [14.469, 7.508, 11.509], [1.972, 12.302, 4.072], [2.754, 4.838, 7.558], [14.4, 2.055, 9.652], [10.596, 11.523, 8.603], [9.176, 1.998, 9.986], [2.481, 0.342, 6.769], [11.319, 12.341, 14.926], [1.294, 13.381, 9.834], [5.709, 1.387, 7.656], [1.241, 9.271, 2.502], [8.07, 13.065, 8.198], [7.911, 5.66, 0.66], [13.352, 2.88, 12.585], [13.383, 8.842, 4.715], [13.663, 2.216, 6.256], [11.989, 15.021, 0.087], [11.53, 13.259, 10.625], [14.847, 14.396, 3.536], [13.462, 0.092, 12.722], [0.667, 11.212, 6.363], [12.818, 1.514, 3.615], [1.409, 3.935, 10.273], [11.997, 0.19, 8.711], [9.992, 7.826, 7.445], [5.611, 0.319, 4.431], [4.461, 12.643, 7.741], [4.776, 11.11, 5.27], [12.718, 3.282, 0.277], [3.957, 13.55, 10.745], [1.999, 12.247, 14.056], [9.192, 14.288, 2.539], [14.088, 6.122, 7.609], [0.062, 11.693, 11.849], [4.727, 3.046, 4.08], [1.608, 0.065, 14.031], [7.005, 14.871, 11.445], [11.104, 3.904, 9.176], [5.312, 10.608, 10.433], [10.851, 11.409, 5.299], [5.615, 2.626, 10.187], [8.407, 12.775, 12.706], [6.304, 0.295, 0.851], [3.082, 1.79, 10.88], [2.197, 2.718, 5.251], [6.312, 12.117, 14.424]]}}, "structure_relaxed_by_dft": {"cubic_cell_side_angstrom": 15.108, "positions_angstrom": {"Ge": [[10.141, 5.115, 7.328], [12.82, 8.384, 7.033], [8.351, 11.841, 5.923], [0.066, 14.957, 5.924], [0.287, 7.164, 5.382], [7.045, 1.43, 13.732], [11.885, 8.294, 10.118], [8.773, 4.664, 4.645], [2.327, 11.284, 8.586], [10.353, 7.757, 4.142], [8.161, 0.992, 4.204], [5.574, 10.184, 13.056], [7.824, 4.403, 13.493], [10.182, 6.787, 0.372], [3.454, 10.007, 1.242], [1.542, 6.802, 1.681], [6.465, 7.129, 11.631], [8.271, 0.721, 7.989], [11.638, 8.863, 13.54]], "Se": [[9.993, 9.196, 0.147], [9.222, 2.461, 13.715], [8.079, 3.08, 3.018], [8.166, 5.459, 11.408], [9.644, 1.01, 6.081], [6.878, 8.307, 13.642], [10.755, 9.894, 11.622], [5.64, 3.366, 13.505], [11.089, 4.515, 5.224], [12.992, 10.082, 8.717], [8.141, 6.774, 3.746], [7.859, 4.612, 6.858]], "Te": [[4.06, 6.215, 1.148], [13.629, 11.09, 1.116], [7.045, 9.614, 6.186], [3.091, 9.492, 13.794], [3.572, 1.151, 0.73], [0.236, 6.235, 14.617], [11.788, 6.375, 2.346], [10.246, 10.221, 3.198], [0.485, 5.28, 3.593], [13.898, 13.277, 7.482], [1.624, 3.846, 14.662], [11.532, 6.25, 13.271], [7.105, 8.514, 9.587], [4.198, 6.114, 5.635], [3.965, 6.315, 11.628], [14.169, 9.543, 13.909], [3.72, 12.555, 1.582], [2.564, 8.409, 5.962], [3.243, 7.377, 9.125], [5.191, 8.43, 2.364], [1.363, 9.238, 10.216], [7.209, 12.687, 3.669], [15.094, 2.369, 1.438], [14.145, 7.464, 11.371], [1.985, 12.242, 4.102], [2.68, 4.638, 7.425], [14.669, 2.004, 10.245], [10.472, 11.693, 8.784], [9.336, 1.938, 10.119], [2.54, 0.279, 6.682], [11.374, 12.339, 0.048], [1.391, 13.506, 9.787], [5.8, 1.593, 7.748], [1.169, 9.304, 2.353], [7.94, 13.138, 8.31], [7.84, 5.676, 0.64], [12.981, 3.146, 12.953], [13.574, 8.926, 4.607], [13.776, 2.065, 5.982], [12.052, 15.021, 0.181], [11.664, 13.426, 10.655], [15.005, 14.121, 3.463], [13.544, 0.401, 12.823], [0.738, 10.98, 6.505], [12.84, 1.344, 3.492], [1.453, 3.883, 11.035], [12.286, 0.199, 8.677], [10.243, 7.841, 7.111], [5.664, 0.183, 4.447], [4.501, 12.643, 7.758], [4.828, 11.108, 5.324], [12.588, 3.282, 0.578], [4.061, 13.613, 10.746], [2.03, 12.479, 13.928], [9.281, 14.314, 2.657], [14.273, 6.297, 7.594], [0.074, 11.97, 11.891], [4.828, 2.967, 4.075], [1.612, 0.277, 13.953], [7.089, 14.999, 11.542], [11.306, 3.803, 9.225], [5.542, 10.713, 10.481], [10.918, 11.5, 5.625], [5.638, 2.769, 10.279], [8.507, 12.954, 12.876], [6.277, 0.35, 0.872], [3.16, 1.658, 10.871], [2.285, 2.688, 5.217], [6.409, 12.202, 14.525]]}}, "run_times": ["melt and quench on a learned NEP in LAMMPS, and an anneal on PET-MAD-S 1.6, 6 runs (100 atoms): 1,133 to 1,235 s each on 4 vCPUs (AMD EPYC).", "r²SCAN+rVV10 relaxation in VASP, 6 runs (100 atoms): 718 to 2,584 s each on 16 vCPUs (AMD EPYC, Intel Xeon).", "r²SCAN response to a field in VASP, with no result, 2 runs: 117 to 197 s each on 16 vCPUs (AMD EPYC).", "r²SCAN+rVV10 elastic constants in VASP, 6 runs (100 atoms): 1,131 to 1,617 s each on 16 vCPUs (AMD EPYC, Intel Xeon).", "HSE06 levels in VASP, 4 runs (100 atoms): 189 to 345 s each on 16 vCPUs (AMD EPYC, Intel Xeon).", "r²SCAN optical spectrum in VASP, 4 runs (100 atoms): 601 to 1,126 s each on 16 vCPUs (AMD EPYC).", "r²SCAN response to a field in VASP, 2 runs (100 atoms): 4,949 to 7,844 s each on 16 vCPUs (AMD EPYC).", "r²SCAN+rVV10 force constants in VASP (100 atoms): 817 s on 16 vCPUs (AMD EPYC)."]}